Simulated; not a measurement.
{"formula": "GdCl4", "space_group": "C2/m", "property": "electric field gradients and quadrupole couplings", "method": {"name": "r²SCAN+rVV10", "program": "dft", "known_error": "In our tests on 74 crystals, none a known magnet or with a U, 83 quadrupole couplings lay typically 10% from the measured ones, but small ones can be far off, and in four salts with nearly degenerate d orbitals Fe's Mössbauer splittings were mostly 1.6 to 3 times too large."}, "notes": ["The gradients are for atoms at rest. Vzz is the tensor's principal value of largest size. A coupling is the size of eQVzz/h, for the isotope's tabulated quadrupole moment Q (Stone, IAEA, INDC(NDS)-0833, 2021). A site's number counts its element's sites in the structure's order.", "Spin–orbit coupling is left out, which can move the gradients at and beside Gd. In our tests it moved some heavy elements' by next to nothing, and Bi's in Bi₂Se₃ by over half.", "The gradient at Gd is less sure than the known error says: in our tests on three metals, Gd's was 0.4 to 1.6 times the measured one.", "The gradients are those of the magnetic state, whose order, uneven filling of the orbitals or slight distortion can give a site a gradient or an asymmetry that the structure's symmetry forbids. Where it makes a site's atoms differ, the largest is given. An NQR line leaves out the hyperfine field of that order, which would split it.", "The remaining notes are on the crystal's structure and ground state.", "The gap of a halide in r²SCAN+rVV10 is typically 25 to 35% too narrow, by our tests.", "r²SCAN+rVV10 can choose the wrong magnetic order, or give one to a crystal that really has none."], "caution": "Some of these results are doubtful; see the notes after them.", "structure": {"cell": {"a": 7.242, "b": 12.464, "c": 6.887, "beta": 99.69}, "sites": [["Gd", "4g", 0, 0.1697, 0], ["Cl", "4i", 0.0556, 0, 0.7748], ["Cl", "4i", 0.3911, 0, 0.5731], ["Cl", "8j", 0.1816, 0.2826, 0.7597]], "relaxed_in": "r²SCAN+rVV10", "starting_structure": "a calculated one from the Open Quantum Materials Database"}, "values": {"sites": {"Gd": {"Vzz_1e21_V_per_m2": -6.03, "asymmetry": 0.84, "isotope": "155Gd", "quadrupole_coupling_size_MHz": 185, "highest_NQR_line_MHz": 103}, "Cl1": {"Vzz_1e21_V_per_m2": -2.85, "asymmetry": 0.8, "Vzz_axis": "at 78° to its shortest bond (to Gd)", "isotope": "35Cl", "quadrupole_coupling_size_MHz": 5.64, "highest_NQR_line_MHz": 3.11}, "Cl2": {"Vzz_1e21_V_per_m2": 54.7, "asymmetry": 0.01, "Vzz_axis": "towards a neighbouring Cl", "isotope": "35Cl", "quadrupole_coupling_size_MHz": 108, "highest_NQR_line_MHz": 54.0}, "Cl3": {"Vzz_1e21_V_per_m2": 3.17, "asymmetry": 0.9, "Vzz_axis": "at 39° to its shortest bond (to Gd)", "isotope": "35Cl", "quadrupole_coupling_size_MHz": 6.26, "highest_NQR_line_MHz": 3.53}}}, "ground_state": {"method": "r²SCAN+rVV10", "program": "dft", "energy_above_hull_meV_per_atom": 81, "magnetic_order": "antiferromagnetic"}, "notes_on_the_results": {"notes": ["By Löwdin's projections, Cl1's p orbital along the axis of Vzz holds 1.86 electrons, and the two across it 1.79 each on average; Cl2's p orbital along the axis of Vzz holds 1.07 electrons, and the two across it 1.98 each on average; Cl3's p orbital along the axis of Vzz holds 1.76 electrons, and the two across it 1.83 each on average. These counts move charge from anions to cations, so they compare only between sites with like neighbours, and to about 0.03 electron. In our tests such counts followed large changes of a gradient, but not always those of about 10%.", "Where the asymmetry is near 1, Vzz's sign and axis say little.", "The remaining notes are on the crystal's structure and ground state.", "The crystal's relaxation moved far from the starting structure."]}, "run_times": {"this_property": ["r²SCAN+rVV10 single point with electric field gradients (10 atoms, 128 k-points, spin-polarised): 74 s on 16 vCPUs (Intel Xeon).", "r²SCAN+rVV10 single point (10 atoms, 128 k-points, spin-polarised): 73 s on 16 vCPUs (Intel Xeon).", "Together these used 39 vCPU-minutes."]}}